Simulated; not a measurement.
{"formula": "C20H10F4I2N4", "space_group": "P-1", "property": "orbital make-up of the electronic states", "method": {"name": "r²SCAN+rVV10, with Löwdin's projections of the states", "program": "our DFT code", "known_error": "In our tests on 61 crystals, our DFT code and VASP agreed within 0.05 eV on a centre and 1 point on a share nine times in ten, but another choice of orbitals often changes a share by 10 to 60% of itself, and typically moves a centre by 0.1 eV, or by 0.3 for an early metal's d and 0.7 for a metal's p."}, "notes": ["Our DFT code projects the states on free atoms' orbitals, made orthogonal by Löwdin's method, and our own script averages over energy, so counts and shares are approximate.", "A shell's centre is the mean energy of the middle 80% of its filled states, over all its element's atoms, and its marks are the means around their 10% and 90% points. Its count includes its share of the bonds, so a formally empty shell has one too.", "Energies are from the valence-band top, and states are counted down to −12 eV. A shell may have gaps between its marks, so its centre is a mean and needn't be a level. Weight in a distant band can pull a mark far out, and the centre too.", "The shares of the highest filled and the lowest empty state are means over any states that are degenerate with them. Those within 0.3 eV can differ, since a flatter band nearby can outweigh that state.", "The rest of the states lies in shells that aren't named, such as most elements' outer s, or in no orbital, as between the atoms.", "These states are calculated without spin–orbit coupling, which would split I 5p.", "The remaining notes are on the crystal's structure and ground state.", "In a crystal of molecules, the gap in r²SCAN+rVV10 was typically 35 to 45% narrower than by G₀W₀ in our tests."], "caution": "Some of these results are doubtful; see the notes after them.", "values": {"filled_shells": {"C 2p": {"electrons_per_atom": 2.6, "centre_eV": -5.1, "lower_mark_eV": -10.0, "upper_mark_eV": -0.8}, "H 1s": {"electrons_per_atom": 0.7, "centre_eV": -5.75, "lower_mark_eV": -10.0, "upper_mark_eV": -2.8}, "N 2p": {"electrons_per_atom": 3.6, "centre_eV": -3.5, "lower_mark_eV": -9.3, "upper_mark_eV": -0.4}, "I 5p": {"electrons_per_atom": 4.8, "centre_eV": -1.71, "lower_mark_eV": -4.7, "upper_mark_eV": -0.4}, "F 2p": {"electrons_per_atom": 5.2, "centre_eV": -6.33, "lower_mark_eV": -9.5, "upper_mark_eV": -3.5}}, "shares_within_0.3_eV_of_the_valence_band_top_percent": {"C 2p": 45, "N 2p": 24, "I 5p": 20, "F 2p": 2, "H 1s": 2, "the rest": 6}, "shares_within_0.3_eV_of_the_conduction_band_bottom_percent": {"C 2p": 54, "N 2p": 34, "I 5p": 4, "F 2p": 1, "the rest": 7}, "shares_of_the_highest_filled_state_percent": {"C 2p": 44, "N 2p": 32, "I 5p": 14, "H 1s": 2, "F 2p": 1, "the rest": 8}, "shares_of_the_lowest_empty_state_percent": {"N 2p": 48, "C 2p": 41, "I 5p": 3, "F 2p": 1, "the rest": 7}}, "structure": {"cell": {"a": 6.329, "b": 10.488, "c": 14.798, "alpha": 75.51, "beta": 85.7, "gamma": 80.84}, "sites": [["C", "2i", 0.0023, 0.0769, 0.0862], ["C", "2i", 0.0411, 0.5126, 0.3531], ["C", "2i", 0.0451, 0.8529, 0.4323], ["C", "2i", 0.0522, 0.9196, 0.6541], ["C", "2i", 0.0874, 0.8147, 0.1757], ["C", "2i", 0.1038, 0.0329, 0.5903], ["C", "2i", 0.1251, 0.1233, 0.8288], ["C", "2i", 0.1353, 0.6739, 0.2279], ["C", "2i", 0.1546, 0.0762, 0.3071], ["C", "2i", 0.1672, 0.9899, 0.8744], ["C", "2i", 0.1916, 0.3908, 0.9475], ["C", "2i", 0.2085, 0.0063, 0.0945], ["C", "2i", 0.2251, 0.4278, 0.3382], ["C", "2i", 0.2515, 0.8491, 0.393], ["C", "2i", 0.3045, 0.9627, 0.33], ["C", "2i", 0.3138, 0.5844, 0.2083], ["C", "2i", 0.2879, 0.3508, 0.0334], ["C", "2i", 0.3221, 0.4115, 0.8672], ["C", "2i", 0.4567, 0.6122, 0.124], ["C", "2i", 0.4897, 0.6695, 0.965], ["H", "2i", 0.0252, 0.8197, 0.9519], ["H", "2i", 0.0727, 0.5186, 0.59], ["H", "2i", 0.0184, 0.4045, 0.9438], ["H", "2i", 0.1933, 0.3356, 0.0982], ["H", "2i", 0.2528, 0.1791, 0.7974], ["H", "2i", 0.2651, 0.3298, 0.3841], ["H", "2i", 0.256, 0.4431, 0.7984], ["H", "2i", 0.3304, 0.9391, 0.8793], ["H", "2i", 0.3446, 0.0558, 0.064], ["H", "2i", 0.4102, 0.6991, 0.8988], ["N", "2i", 0.0008, 0.365, 0.7003], ["N", "2i", 0.2529, 0.8782, 0.1383], ["N", "2i", 0.3622, 0.6529, 0.0417], ["N", "2i", 0.359, 0.4637, 0.2659], ["I", "2i", 0.2803, 0.7512, 0.6958], ["I", "2i", 0.4745, 0.6787, 0.4261], ["F", "2i", 0.0135, 0.2536, 0.5063], ["F", "2i", 0.2139, 0.1822, 0.2453], ["F", "2i", 0.2974, 0.0341, 0.5477], ["F", "2i", 0.4991, 0.9641, 0.2893]], "relaxed_in": "r²SCAN+rVV10", "starting_structure": "a measured one from the Crystallography Open Database"}, "ground_state": {"method": "r²SCAN+rVV10", "program": "our DFT code", "energy_above_hull_meV_per_atom": 371, "magnetic_order": "none"}, "notes_on_the_results": {"notes": ["What a shell has below the lowest energy that is counted, as in the 2s bands of N, O and F, is left out, so its count can be short. That limit may run through a band here, so the marks and centres of C 2p may depend on it."]}, "run_times": {"this_property": ["Our DFT code, r²SCAN+rVV10 single point with density of states (80 atoms, 36 k-points, 216-point k-mesh for the density of states): 12 min on 16 vCPUs (Intel Xeon)."]}}